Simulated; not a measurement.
{"formula": "YScSb2", "space_group": "Pmmn", "property": "plasma frequency and Fermi velocity", "method": {"name": "r²SCAN+rVV10", "program": "The DFT code and BoltzTraP2 26.3.1", "known_error": "In our tests on 28 metals, its plasma frequencies missed the measured ones by 13% in the median and were mostly too high, most of all in the magnets Fe and FeSn, at 1.7 and 2.6 times the measured."}, "notes": ["The sums over the Fermi surface are at 300 K, without spin–orbit coupling. The plasma frequency is Drude's, unscreened. All electrons are taken to have one mean free path λ, which isn't calculated. Correlations that make electrons heavier are left out."], "caution": "Some of these results are doubtful; see the notes after them.", "structure": {"origin_choice": 2, "cell": {"a": 4.255, "b": 6.05, "c": 8.503}, "sites": [["Y", "2a", 0.25, 0.25, 0.1274], ["Sc", "2a", 0.25, 0.25, 0.6242], ["Sb", "2b", 0.25, 0.75, 0.1353], ["Sb", "2b", 0.25, 0.75, 0.6133]], "relaxed_in": "r²SCAN+rVV10", "starting_structure": "a calculated one from the Alexandria database"}, "values": {"plasma_frequency_eV": 2.33, "rms_fermi_velocity_1e5_m_per_s": 6.65, "resistivity_times_mean_free_path_1e-16_ohm_m2": 62.1, "lowest_plasma_frequency_eV": 2.28, "highest_plasma_frequency_eV": 2.42, "resistivity_times_mean_free_path_along_best_axis_1e-16_ohm_m2": 57.9, "resistivity_times_mean_free_path_along_worst_axis_1e-16_ohm_m2": 64.6}, "ground_state": {"method": "r²SCAN+rVV10", "program": "dft", "energy_above_hull_meV_per_atom": 17, "magnetic_order": "none"}, "notes_on_the_results": {"notes": ["The plasma frequency is 2.42 eV along b, 2.29 along c and 2.28 along a, with a root mean square of 2.33. On their own k-mesh, these sums have 0.13 states per eV and atom at the Fermi level.", "The resistivity times λ is 57.9 × 10⁻¹⁶ Ω m² along b, 64.3 along c and 64.6 along a, with a harmonic mean of 62.1.", "A check of the slopes at some points suggests that the interpolation makes the plasma frequency about 4% too low.", "The remaining notes are on the crystal's structure and ground state.", "Another structure of this formula, one from Alexandria in space group R-3m, lies 7 meV per atom below the crystal."]}, "run_times": {"this_property": ["r²SCAN+rVV10 single point with band energies, 23 runs (8 atoms, 210 k-points): from 8 s (bands at 69 k-points) to 49 s (bands at 1,922 k-points) on 16 vCPUs, summing to 10 min.", "BoltzTraP2, band interpolation and Boltzmann transport, 5 runs (8 atoms, 5 bands): from 4 s (69 irreducible k-points) to 41 s (2,728 irreducible k-points) on 4 vCPUs (AMD EPYC), summing to 64 s.", "BoltzTraP2, band interpolation and Boltzmann transport, 2 runs (8 atoms, 5 bands): 3.2 min (7,688 irreducible k-points) and 16 min (15,680 irreducible k-points) on 32 vCPUs.", "Together these used 13 vCPU-hours."]}}